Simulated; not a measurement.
{"formula": "BaCo2Ge2", "space_group": "I4/mmm", "property": "plasma frequency and Fermi velocity", "method": {"name": "r²SCAN", "program": "The DFT code and BoltzTraP2 26.3.1", "known_error": "In our tests on 28 metals, its plasma frequencies missed the measured ones by 13% in the median and were mostly too high, most of all in the magnets Fe and FeSn, at 1.7 and 2.6 times the measured."}, "notes": ["BoltzTraP2 interpolated the bands from 207 irreducible k-points. The sums over the Fermi surface are at 300 K, without spin–orbit coupling, averaged over magnetic domains. The plasma frequency is Drude's, unscreened. All electrons are taken to have one mean free path λ, which isn't calculated. Correlations that make electrons heavier are left out.", "These are the figures of the magnetic order that is given, and can change much with that order.", "The remaining notes are on the crystal's structure and ground state.", "r²SCAN puts the magnetic metals Cr, Fe and Co too low in energy beside many of their compounds, so one that has been made can seem unstable, most of all where that element is among its competing phases.", "r²SCAN can give a metal moments that are too large, or that the real one lacks, and can choose the wrong order."], "caution": "The crystal's structure or ground state is in some doubt; see the notes after the results.", "values": {"plasma_frequency_eV": 2.39, "rms_fermi_velocity_1e5_m_per_s": 3.91, "resistivity_times_mean_free_path_1e-16_ohm_m2": 34.8, "lowest_plasma_frequency_eV": 2.01, "highest_plasma_frequency_eV": 3.01, "resistivity_times_mean_free_path_along_best_axis_1e-16_ohm_m2": 23.3, "resistivity_times_mean_free_path_along_worst_axis_1e-16_ohm_m2": 46.2}, "structure": {"cell": {"a": 4.106, "c": 11.968}, "sites": [["Ba", "2a", 0, 0, 0], ["Co", "4d", 0, 0.5, 0.25], ["Ge", "4e", 0, 0, 0.3439]], "relaxed_in": "r²SCAN", "starting_structure": "a calculated one from the Materials Project"}, "ground_state": {"method": "r²SCAN", "program": "dft", "energy_above_hull_meV_per_atom": 53, "magnetic_order": "antiferromagnetic"}, "notes_on_the_results": {"notes": ["The plasma frequency is 2.01 eV in the ab plane and 3.01 along c, with a root mean square of 2.39.", "The resistivity times λ is 46.2 × 10⁻¹⁶ Ω m² in the ab plane and 23.3 along c, with a harmonic mean of 34.8.", "The remaining notes are on the crystal's structure and ground state.", "In its magnetic order, a distortion strains the crystal by up to 0.6%, which is averaged out in the structure that is given."]}, "run_times": {"this_property": ["r²SCAN single point with band energies, 3 runs (10 atoms, 512 k-points, spin-polarised): from 4.2 min (bands at 72 k-points) to 5.2 min (bands at 207 k-points) on 16 vCPUs (AMD EPYC), summing to 15 min.", "BoltzTraP2, band interpolation and Boltzmann transport, 2 runs (10 atoms, 12 bands): 5 s (72 irreducible k-points) and 6 s (207 irreducible k-points) on 4 vCPUs (AMD EPYC).", "Together these used 3.9 vCPU-hours."]}}